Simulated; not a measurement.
{"formula": "NbIrGe", "space_group": "F-43m", "property": "Seebeck coefficient against doping and temperature", "of": {"carriers": "holes"}, "method": {"name": "Boltzmann equation at a constant relaxation time, on HSE06's bands with spin–orbit coupling, as our own script fitted them to its levels and r²SCAN's", "program": "The DFT code and BoltzTraP2 26.3.1", "known_error": "In our tests on 16 doped crystals with gaps under 1 eV in r²SCAN, it missed 66 measured coefficients by 20 μV/K in the median, and nine in ten by under 70."}, "notes": ["BoltzTraP2 interpolated the bands from 137 k-points that symmetry leaves distinct, and misses further points near the edges by about 1 meV.", "In an intermetallic compound of a transition metal, HSE06 can make the gap far too wide.", "Each mass is that of one parabolic band with as many holes and the same conductivity or Seebeck coefficient.", "While one sign of carrier conducts, the coefficient depends on how the relaxation time changes with energy, and not on its length. The second set of values has scattering in proportion to the density of states, which in doped crystals missed measurements by more, nearly always falling short, and sometimes had the wrong sign.", "Doping only moves the Fermi level in the static crystal's bands, which is crude at 10²¹ per cm³. Phonon drag and polarons are left out, and whether the crystal can be so doped or so heated isn't calculated.", "The remaining notes are on the crystal's structure and ground state.", "In an intermetallic compound, boride, carbide or silicide of a transition metal, the gap in r²SCAN can be too wide as well as too narrow."], "caution": "Some of these results are doubtful; see the notes after them.", "structure": {"cell": {"a": 5.987}, "sites": [["Nb", "4a", 0, 0, 0], ["Ir", "4c", 0.25, 0.25, 0.25], ["Ge", "4b", 0.5, 0.5, 0.5]], "relaxed_in": "r²SCAN", "starting_structure": "a calculated one from the Alexandria database"}, "values": {"net_doping_per_cm3": [1e+18, 1e+19, 1e+20, 1e+21], "seebeck_coefficient_microvolt_per_K": {"300 K": [613, 416, 229, 98], "600 K": [734, 536, 342, 170], "900 K": [784, 604, 407, 221]}, "seebeck_coefficient_with_scattering_by_density_of_states_microvolt_per_K": {"300 K": [545, 348, 164, 49], "600 K": [648, 450, 257, 99], "900 K": [559, 512, 318, 140]}, "conductivity_over_relaxation_time_1e18_per_ohm_m_s": {"300 K": [0.032, 0.32, 3.2, 34], "600 K": [0.033, 0.33, 3.3, 34], "900 K": [0.033, 0.32, 3.2, 32]}, "undoped_seebeck_coefficient_microvolt_per_K": {"900 K": -316}, "undoped_seebeck_coefficient_with_scattering_by_density_of_states_microvolt_per_K": {"900 K": -701}, "undoped_conductivity_over_relaxation_time_1e18_per_ohm_m_s": {"900 K": 0.007}, "undoped_carriers_of_each_sign_per_cm3": {"900 K": 5.9e+16}, "fermi_level_below_the_valence_band_top_eV": {"300 K": [-0.12, -0.06, 0.01, 0.13], "600 K": [-0.29, -0.17, -0.05, 0.11], "900 K": [-0.5, -0.32, -0.14, 0.07]}, "conductivity_mass_in_electron_masses": {"300 K": [0.87, 0.87, 0.87, 0.83], "600 K": [0.85, 0.85, 0.85, 0.84], "900 K": [0.87, 0.87, 0.87, 0.88]}, "seebeck_mass_in_electron_masses": {"300 K": [2.5, 2.5, 2.6, 3.5], "600 K": [3.2, 3.2, 3.3, 3.7], "900 K": [3.6, 3.6, 3.7, 3.8]}, "highest_power_factor_over_relaxation_time_1e10_W_per_m_K2_s": {"300 K": 33, "600 K": 97, "900 K": 160}, "doping_at_that_power_factor_per_cm3": {"300 K": 1e+21, "600 K": 1e+21, "900 K": 1e+21}, "seebeck_coefficient_at_that_power_factor_microvolt_per_K": {"300 K": 98, "600 K": 170, "900 K": 221}, "with_a_coefficient_of_at_least_100_microvolt_per_K": {"highest_power_factor_over_relaxation_time_1e10_W_per_m_K2_s": {"300 K": 32}, "doping_at_that_power_factor_per_cm3": {"300 K": 9e+20}, "seebeck_coefficient_at_that_power_factor_microvolt_per_K": {"300 K": 101}}, "gap_of_these_bands_eV": 1.27}, "ground_state": {"method": "r²SCAN", "program": "dft", "energy_above_hull_meV_per_atom": 0, "magnetic_order": "none"}, "notes_on_the_results": {"notes": ["The bands are r²SCAN's, corrected by a fit to HSE06's own levels at 58 k-points. Near the edges the fit misses a point that is left out of it by about 3 meV, on average.", "The bands have a gap of 1.27 eV, against a gap of 0.82 eV in r²SCAN with spin–orbit coupling.", "Within 0.3 eV of their top, the valence bands have maxima at L (4 valleys), at L (4 valleys, 0.07 eV lower), at W (6 valleys, in one spin–orbit branch, 0.12 eV lower) and at W (6 valleys, in one spin–orbit branch, 0.15 eV lower). Valleys with a barrier of under 15 meV between them count as one. Where the coupling parts the spins, a valley that is named for a point may lie beside it.", "The undoped crystal's own electrons and holes change the coefficient by 10 μV/K or more up to 10¹⁸ per cm³ at 900 K, and the second set's often at heavier doping and lower temperature too. Those values hang on the gap, and on giving electrons and holes the same relaxation time.", "The undoped values hang on the gap, and the coefficient above all on the assumption that electrons and holes have the same relaxation time. At 900 K they hold only for a perfect crystal, since a real one's defects can outnumber so few carriers. At 300 and 600 K the gap is too wide for the sums to give them.", "The highest power factor is sought among the dopings of 10¹⁷ to 10²¹ per cm³ that give the coefficient the carriers' own sign, and leave the Fermi level within 0.5 eV of the gap. At 300, 600 and 900 K it is still rising at one of those limits. At 300 K its coefficient is under 100 μV/K in size, so the carriers' own conduction of heat would leave a poor thermoelectric."]}, "run_times": {"this_property": ["r²SCAN+SOC single point with band energies, 4 runs (3 atoms, 7×7×7 k-mesh): from 15 s (bands at 10 k-points) to 38 s (bands at 110 k-points) on 4 vCPUs (Intel Xeon), summing to 92 s.", "Gaussian-process model of a hybrid's correction to the bands, 3 runs: 1 to 2 s each on 4 vCPUs (AMD EPYC), summing to 4 s.", "HSE06+SOC single point with band energies, 2 runs (3 atoms, 5×5×5 k-mesh, light settings): 28 s (bands at 20 k-points) and 38 s (bands at 28 k-points) on 16 vCPUs (Intel Xeon).", "BoltzTraP2, band interpolation and Boltzmann transport (3 atoms, 10 bands, 137 irreducible k-points): 9 s on 4 vCPUs (AMD EPYC).", "BoltzTraP2, band interpolation and search for valleys (3 atoms, 10 bands, 137 irreducible k-points): 4 s on 4 vCPUs (AMD EPYC).", "Together these used 25 vCPU-minutes."]}}